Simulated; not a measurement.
{"formula": "IrV3O9", "space_group": "C2/c", "property": "point defect", "of": {"defect": "F on O's site", "site": ["O", "8f", 0.1026, 0.3922, 0.9095]}, "method": {"name": "HSE06 supercell at one k-point, with the atoms held where r²SCAN left them after a search in PBEsol, and corrected for its size", "program": "VASP 6.6.1, with our DFT code for the band gap and the permittivities, and pydefect 0.10.1 for the correction"}, "notes": ["Only the nearest neighbours are listed, so longer bonds may be left out."], "caution": "Some of these results are doubtful; see the notes after them.", "values": {"host_band_gap_eV": 1.67, "stable_charges": [1, 0], "further_charges_may_be_stable": true, "transition_levels": [{"charges": "+1/0", "above_valence_band_eV": 0.5, "below_conduction_band_eV": 1.17}]}, "structure": {"cell": {"a": 14.072, "b": 6.981, "c": 10.053, "beta": 126}, "sites": [["Ir", "4c", 0.25, 0.25, 0], ["V", "4e", 0, 0.4746, 0.25], ["V", "8f", 0.1221, 0.1002, 0.1814], ["O", "4a", 0, 0, 0], ["O", "8f", 0.0732, 0.327, 0.1953], ["O", "8f", 0.1026, 0.3922, 0.9095], ["O", "8f", 0.1619, 0.0392, 0.8418], ["O", "8f", 0.2314, 0.1254, 0.1613]], "relaxed_in": "r²SCAN", "starting_structure": "a calculated one from the Alexandria database"}, "ground_state": {"method": "r²SCAN", "program": "our DFT code", "energy_above_hull_meV_per_atom": 4, "magnetic_order": "none"}, "notes_on_the_results": {"notes": ["Charges from +1 to −1 were calculated, in a supercell of 78 atoms whose images lie 10.1 Å apart. There, at one mean-value k-point, away from Γ, VASP relaxed twelve defect structures with PBEsol, and then, with r²SCAN, the best at each charge that the defect held. A relaxation stops, often at its first step in the second functional, once it is predicted to gain under 4 meV more in the first or 8 meV in the second, and that gain is counted. One that runs out of steps may have up to 50 meV left. The size correction (after Kumagai and Oba) uses a static permittivity of 10.7 to 13.1 by axis. Of three sites it is on the one that is lowest at a charge of +1, by 0.21 and 0.22 eV in PBEsol. Its other charges were started only there, and on another site its levels may differ. Of the five sites that O has, only three were calculated.", "VASP then ran HSE06 on two of the defect's structures and on the perfect cell, with the atoms held. Those are the states that were stable in r²SCAN or might become so, and the hybrid hasn't tested any other charge. The valence-band top is the perfect cell's highest level, moved by r²SCAN's step from its k-point to the true top, and the gap of 1.7 eV is HSE06's by our DFT code. These values leave out spin–orbit coupling, which narrows the ground state's gap by 0.07 eV.", "As the Fermi level rises through the gap, the defect's charge goes from +1 to 0. (+1/0) lies 0.50 eV above the valence-band top and 1.17 eV below the conduction-band bottom. No negative state was found to be stable in the gap.", "Counting from the valence-band top, the study from r²SCAN's energies, in the same gap, has (+1/0) at 0.75 eV.", "At a charge of +1, it has 1 V at 1.84 Å and 1 Ir at 2.10 Å, where O had 1 V at 1.67 Å and 1 Ir at 1.97 Å. At a charge of 0, with one unpaired electron and 69% of the atoms' spin on one V, it has 1 V at 1.86 Å and 1 Ir at 2.09 Å, where O had 1 V at 1.67 Å and 1 Ir at 1.97 Å.", "At a charge of 0, HSE06 leaves a force of 1.8 eV/Å, net of any in the perfect cell, on an atom, so that state might gain up to some tenths of an eV by relaxing.", "At a charge of −1 the extra electrons spread widely from each of the search's usual starting structures that settled in PBEsol, whose conduction band lies too low. So four distorted starting structures were relaxed again at a k-point where that band lies 0.07 eV higher. None gave a settled structure with those electrons localised in the gap. A DX centre isn't ruled out.", "The remaining notes are on the crystal's structure and ground state.", "In our tests on compounds of Rh, Ir, Pd, Pt or Au with oxygen or a halogen, so narrow a gap in r²SCAN was typically 45 to 65% narrower than HSE06's, which may itself be too wide."], "on_the_method": {"known_error": "Twenty donors' levels were 0.13 eV from measured ones on average, but the eight deeper than 0.1 eV were 0.3 off and the worst 1.2."}}, "run_times": {"this_property": ["Our DFT code, r²SCAN single point (26 atoms, 30 k-points): 15 s on 4 vCPUs (Intel Xeon).", "Our DFT code, HSE06 single point with band energies (26 atoms, 45 k-points, bands at 3 k-points): 7.9 min on 16 vCPUs (Intel Xeon).", "Our DFT code, r²SCAN single point with band energies (26 atoms, 60 k-points, bands at 4 k-points): 13 s on 16 vCPUs (Intel Xeon).", "Our DFT code, r²SCAN DFPT Γ-point phonons, permittivity and Born charges with their ground state (26 atoms, 60 k-points, further k-points of its own for the field's response): 5.2 min on 16 vCPUs (Intel Xeon).", "pydefect, finite-size charge corrections, 12 runs: 2 to 3 s each on 4 vCPUs (AMD EPYC), summing to 26 s.", "Its runs, timed or not, include those on the perfect crystal, and the semilocal search for the defect's structures."]}}